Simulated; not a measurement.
{"formula": "La2NiAl7", "space_group": "I4_1md", "property": "electric field gradients and quadrupole couplings", "method": {"name": "r²SCAN", "program": "our DFT code", "known_error": "In our tests on 74 crystals, 83 quadrupole couplings of various elements lay typically 10% from the measured ones, and within 25% four times in five, though small ones can be far off."}, "notes": ["The gradients are for atoms at rest. Vzz is the tensor's principal value of largest size. A coupling is the size of eQVzz/h, for the isotope's tabulated quadrupole moment Q (Stone, IAEA, INDC(NDS)-0833, 2021). A site's number counts its element's sites in the structure's order.", "The gradient at Ni is less sure than the known error says. In our repeats of gradients over 0.3 × 10²¹ V/m² that passed our other checks, our DFT code's and VASP's sizes differed by over a quarter at 17 of 48 sites of Ni and 12 of 44 of Ir, against 4% of all others."], "caution": "Some of these results are doubtful; see the notes after them.", "values": {"sites": {"La1": {"Vzz_1e21_V_per_m2": -6.25, "asymmetry": 0.76, "isotope": "139La", "quadrupole_coupling_size_MHz": 31.1, "highest_NQR_line_MHz": 6.25}, "La2": {"Vzz_1e21_V_per_m2": -6.52, "asymmetry": 0.84, "isotope": "139La", "quadrupole_coupling_size_MHz": 32.5, "highest_NQR_line_MHz": 6.44}, "Ni": {"Vzz_1e21_V_per_m2": 0.88, "asymmetry": 0.42, "isotope": "61Ni", "quadrupole_coupling_size_MHz": 3.44, "highest_NQR_line_MHz": 1.77}, "Al1": {"Vzz_1e21_V_per_m2": 0.48, "asymmetry": 0.19, "Vzz_axis": "along c (towards a neighbouring Al)", "isotope": "27Al", "quadrupole_coupling_size_MHz": 1.7, "highest_NQR_line_MHz": 0.506}, "Al2": {"Vzz_1e21_V_per_m2": -0.31, "asymmetry": 0.04, "Vzz_axis": "at right angles to c", "isotope": "27Al", "quadrupole_coupling_size_MHz": 1.11, "highest_NQR_line_MHz": 0.333}, "Al3": {"Vzz_1e21_V_per_m2": -1.15, "asymmetry": 0.41, "Vzz_axis": "along c (towards a neighbouring Ni)", "isotope": "27Al", "quadrupole_coupling_size_MHz": 4.08, "highest_NQR_line_MHz": 1.19}, "Al4": {"Vzz_1e21_V_per_m2": -2.02, "asymmetry": 0.76, "Vzz_axis": "at 31° to its shortest bond (to Ni)", "isotope": "27Al", "quadrupole_coupling_size_MHz": 7.17, "highest_NQR_line_MHz": 1.97}}}, "structure": {"cell": {"a": 6.136, "c": 21.408}, "sites": [["La", "4a", 0, 0, 0], ["La", "4a", 0, 0, 0.4968], ["Ni", "4a", 0, 0, 0.681], ["Al", "4a", 0, 0, 0.1836], ["Al", "4a", 0, 0, 0.3036], ["Al", "4a", 0, 0, 0.7912], ["Al", "16c", 0.2276, 0.2594, 0.8731]], "relaxed_in": "r²SCAN", "starting_structure": "a calculated one from the Materials Project"}, "ground_state": {"method": "r²SCAN", "program": "our DFT code", "energy_above_hull_meV_per_atom": 13, "magnetic_order": "none"}, "notes_on_the_results": {"notes": ["By Löwdin's projections, Al1's p orbital along the axis of Vzz holds 0.75 electrons, and the two across it 0.79 each on average; Al3's p orbital along the axis of Vzz holds 0.78 electrons, and the two across it 0.73 each on average; Al4's p orbital along the axis of Vzz holds 0.84 electrons, and the two across it 0.68 each on average. These counts move charge from anions to cations, so they compare only between sites with like neighbours, and to about 0.03 electron. In our tests an imbalance of under 0.2 electron followed the gradient poorly.", "At La1, La2 and Ni, a coarser mesh of k-points may change the gradient by up to a quarter, or by 0.04 × 10²¹ V/m² where it is small.", "Where the asymmetry is near 1, Vzz's sign and axis say little."]}, "run_times": {"this_property": ["Our DFT code, r²SCAN single point with electric field gradients, 2 runs (20 atoms): 14 s (243 k-points) and 24 s (512 k-points) on 16 vCPUs (AMD EPYC).", "Our DFT code, r²SCAN single point (20 atoms, 243 k-points): 17 s on 16 vCPUs (AMD EPYC).", "Together these used 15 vCPU-minutes."]}}